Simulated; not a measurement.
{"formula": "Ba2SnS5", "space_group": "P2_1/c", "property": "relaxed structure and formation energy", "method": {"name": "r²SCAN+rVV10", "program": "dft", "known_error": "On compounds with a large volume per atom in our tests, it missed measured formation enthalpies by 0.06 eV per atom and volumes by 1.7% on average. Its competing phases and elements may have used any of our builds. Put on one zero, their energies agreed within 0.13 meV per atom in nine of ten, but about one magnetic run in fifty ended in another state."}, "notes": ["A learned potential took the relaxation's first steps, and DFT finished it. No distortion of lower symmetry was looked for, except any that an order of spins or orbitals brings, so the crystal may be unstable against one.", "The values with spin–orbit coupling rest on a further run, with no atom moved. All the others leave it out.", "The hull is built from a list of measured and predicted phases of these elements, in the same method. Most of those were relaxed by a learned potential and then loosely by DFT, which in a few left the potential's cell as it was.", "A label such as Ba1 counts that element's sites, in the structure's order.", "The formation energy is relative to bcc Ba, grey Sn and orthorhombic S₈.", "Our list of phases has no other structure of this formula, so none was compared.", "The gap in r²SCAN+rVV10 is typically 20 to 30% too narrow, by our tests."], "values": {"formation_energy_eV_per_atom": -1.516, "energy_above_hull_meV_per_atom": 0, "cohesive_energy_eV_per_atom": 4.43, "band_gap_eV": 2.28, "gap_is_direct": false, "least_direct_gap_eV": 2.33, "density_g_per_cm3": 4.27, "volume_Å3_per_atom": 26.89, "magnetic_order": "none", "formation_energy_with_spin_orbit_eV_per_atom": -1.514, "band_gap_with_spin_orbit_eV": 2.28, "least_direct_gap_with_spin_orbit_eV": 2.33, "dimensions_of_bonding": 3, "is_polar": false, "nearest_neighbours_Å": {"S–S": 2.1, "Sn–S": 2.37, "Ba–S": 3.15}, "neighbours": {"Ba1": "10 S at 3.21 to 3.95 Å and 1 Sn at 3.89 Å [1 more S at 4.24 Å]", "Ba2": "9 S at 3.15 to 3.50 Å", "Sn": "4 S at 2.37 to 2.49 Å [SnS₄ tetrahedron, angles 96 to 120°; 1 more S at 3.28 Å]", "S1": "1 S at 2.10 Å and 4 Ba (2 at 3.21, 1 at 3.23 and 1 at 3.44 Å)", "S2": "1 S at 2.10 Å, 1 Sn at 2.49 Å (S–S–Sn 91°) and 3 Ba (1 at 3.27, 1 at 3.50 and 1 at 3.95 Å)", "S3, S4 and S5": "1 Sn at 2.37 to 2.39 Å and 4 Ba at 3.15 to 3.53 Å"}, "shortest_distances_of_other_pairs_Å": {"Ba–Sn": 3.73}, "lowest_mixture_of_other_formulas": [{"formula": "Ba2SnS4", "space_group": "P2_1/c", "share_of_atoms": 0.438, "formation_energy_eV_per_atom": -1.707, "structure_is_from": "the Materials Project"}, {"formula": "BaSnS3", "space_group": "Pnma", "share_of_atoms": 0.312, "formation_energy_eV_per_atom": -1.373, "structure_is_from": "the Materials Project"}, {"formula": "BaS3", "space_group": "P-42_1m", "share_of_atoms": 0.25, "formation_energy_eV_per_atom": -1.321, "structure_is_from": "the Materials Project"}], "energy_above_that_mixture_meV_per_atom": -10}, "measured": ["Measured on Ba2SnS5 (orthorhombic): band gap 2.38 eV."], "structure": {"cell": {"a": 9.061, "b": 8.455, "c": 12.246, "beta": 113.5}, "sites": [["Ba", "4e", 0.0344, 0.1331, 0.348], ["Ba", "4e", 0.4155, 0.136, 0.1744], ["Sn", "4e", 0.3398, 0.7082, 0.985], ["S", "4e", 0.0506, 0.2502, 0.1018], ["S", "4e", 0.133, 0.5802, 0.4405], ["S", "4e", 0.2694, 0.627, 0.784], ["S", "4e", 0.2838, 0.5107, 0.101], ["S", "4e", 0.4038, 0.1765, 0.9047]], "relaxed_in": "r²SCAN+rVV10", "before_relaxation": {"source": "a guess, made by putting other elements into another crystal's structure, and relaxing or resizing it with learned potentials", "space_group": "P2_1/c", "cell": {"a": 9.111, "b": 8.601, "c": 12.273, "beta": 113.39}, "sites": [["Ba", "4e", 0.0319, 0.1307, 0.3473], ["Ba", "4e", 0.4159, 0.1341, 0.1749], ["Sn", "4e", 0.3394, 0.7059, 0.9855], ["S", "4e", 0.0511, 0.2492, 0.1025], ["S", "4e", 0.1346, 0.5848, 0.4413], ["S", "4e", 0.2684, 0.6272, 0.784], ["S", "4e", 0.2838, 0.5101, 0.1013], ["S", "4e", 0.4057, 0.1795, 0.9057]]}}, "notes_on_the_results": {"notes": ["Through its 10 S, Ba1 shares faces with 5 Ba, edges with 2 Ba and 2 Sn, and corners with 7 Ba and 3 Sn. Through its 9 S, Ba2 shares faces with 4 Ba, edges with 3 Ba and 3 Sn, and corners with 7 Ba and 2 Sn. Through its 4 S, Sn shares edges with 5 Ba, and corners with 5 Ba.", "The relaxed crystal is itself among the listed phases, one built by analogy with a form of Ba₂SnSe₅.", "No moments survive from a start with parallel spins.", "The band gap is indirect, from the zone-boundary point k = (0.5, 0, 0) to a point near k = (0.42, 0, −0.36). At their nearest, the two edges' k-points lie 0.23 Å⁻¹ apart. The least direct gap lies at a point near k = (0.42, 0, −0.26). Here k is in the reciprocal axes of the conventional cell."]}, "run_times": {"relaxation_and_ground_state": ["The learned potential PET-MAD, first guess at the structure, which DFT may not use (32 atoms): 22 s on 4 vCPUs (Intel Xeon).", "r²SCAN+rVV10 single point, 3 runs (32 atoms): from 9 s (12 k-points) to 20 s (48 k-points) on 16 vCPUs (AMD EPYC), summing to 46 s.", "r²SCAN+rVV10 relaxation (32 atoms, 12 k-points, 6 steps): 28 s on 16 vCPUs (AMD EPYC).", "r²SCAN+rVV10 single point with band energies, 3 runs (32 atoms, 12 k-points): from 23 s (bands at 33 k-points) to 35 s (bands at 48 k-points) on 16 vCPUs (AMD EPYC), summing to 92 s.", "r²SCAN+rVV10+SOC single point with band energies (32 atoms, 12 k-points, bands at 15 k-points): 43 s on 16 vCPUs (AMD EPYC).", "Together these used 57 vCPU-minutes."]}}